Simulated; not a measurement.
{"molecule": "Mn(OH)(hfac)", "what": "The cross section and rate for the ionisation of (hexafluoroacetylacetonato)(hydroxo)manganese by electrons, with its polarisability, in the gas", "formula": "C5H2F6MnO3", "ligands": {"OH": "hydroxo", "hfac": "hexafluoroacetylacetonato"}, "about": "Each species is calculated as one molecule in vacuum, in its lowest form found. Molecules are chosen to fill series, and some have never been made.", "series": ["The ions of M(OH)(hfac), in the gas", "The ions of Mn(OH)X, in the gas"], "method": {"structure": "The lowest form found of the neutral, a sextet, from starts that the learned potential OrbMol-v2 proposed. It was relaxed in ωB97X-D3(BJ), in PySCF.", "cross_section": "The binary-encounter-Bethe (BEB) model of Kim and Rudd (Phys. Rev. A 50, 3954), a formula with no fitted constant, on the binding and kinetic energies of Hartree–Fock orbitals from PySCF 2.15.1. Those are in def2-TZVP. The level with the largest share (77%) of the orbital that ωB97X-D3(BJ)'s ion lacks is moved to ωB97M-V's vertical ionisation energy, as is any that lies above that, and the others keep Hartree–Fock's energies, which are often too deep. The rates depend strongly on those levels, so they're rougher than the peak. It's the total over all the ions that a collision gives, but leaves out excitation followed by autoionisation. Orbitals of like energies are listed together. Atoms beyond Ne have that basis uncontracted, and SBKJC core potentials, after Huo and Kim (Chem. Phys. Lett. 319, 576). Ionisation from those cores is left out.", "on_G₀W₀'s_levels": "The same sum, on ωB97X-D3(BJ)'s orbitals in that basis, with their binding energies from PySCF's G₀W₀ (density-fitted, by analytic continuation), and with no level moved. Each estimates a band of the photoelectron spectrum, without spin–orbit coupling, though beyond about 20 eV a real band often breaks up into satellites. Levels that DFT puts deeper than 40 eV only keep DFT's energies, and are marked so. A level's make-up is Löwdin's, in the free atoms' orbitals. Each spin has levels of its own, which only roughly stand for the ion's multiplets.", "dipole_and_polarisability": "ωB97M-V without its VV10 term, in PySCF, with all electrons in x2c-TZVPPall and diffuse functions. The polarisability is the electronic part alone, from the dipole in small static fields."}, "checks_against_measurements": ["On 1 measured peak cross section of a transition metal's compound, BEB on Hartree–Fock's levels is off by 0.30 Å² (2.0%), but that is too few to judge. BEB on G₀W₀'s levels is off by 9.7%.", "The rates, and the cross sections away from the peak, aren't checked.", "On 23 measured first photoelectron bands of transition metals' compounds (mostly closed shells), G₀W₀ is off by a mean of 0.25 eV (2.6%) and at most 0.7 eV, which passes the limit of 5% that was set beforehand. Their deeper levels aren't checked.", "On 16 measured polarisabilities (of hydrides, halides, three metallocenes and OsO4), ωB97M-V is off by a mean of 0.31 Å³ (3.6%), which passes the limit of 6% that was set beforehand, as do its trends. It had no case like this one, so this counts as unchecked."], "doubts": ["Some of these results are doubtful; see the notes after them."], "vertical_ionisation_energy_eV": {"ωB97M-V": 9.78, "PBE0-D3(BJ)": 9.43, "r²SCAN-D4": 8.87, "B2GP-PLYP-D3(BJ)": 10.31}, "Hartree–Fock_orbitals_[binding_eV,kinetic_eV,electrons]": [[10.7, 44.1, 1], [10.8, 39.6, 1], [11.8, 79.0, 1, "moved to the ionisation energy"], [12.0, 67.3, 1], [12.2, 56.1, 1], [12.6, 59.0, 1], [12.8, 86.8, 1], [13.4, 67.2, 1], [14.3, 87.3, 1], [14.7, 62.3, 1], [15.1, 83.6, 1], [15.7, 82.9, 1], [16.0, 54.7, 1], [16.6, 126.1, 2], [16.7, 96.6, 1], [16.9, 55.8, 2], [17.1, 49.0, 1], [17.3, 101.7, 1], [17.4, 70.9, 1], [17.4, 144.3, 1], [17.6, 79.7, 1], [17.9, 116.5, 1], [18.3, 93.6, 5], [18.8, 89.1, 8], [19.0, 66.8, 2], [19.4, 71.9, 1], [19.9, 84.1, 7], [20.4, 73.9, 2], [21.4, 60.7, 2], [21.7, 67.4, 2], [23.1, 74.9, 8], [24.1, 60.7, 2], [25.2, 68.5, 2], [27.5, 68.8, 2], [28.7, 64.0, 2], [30.5, 49.9, 2], [33.9, 73.4, 2], [39.3, 70.9, 4], [45.1, 105.1, 8], [47.7, 91.1, 4], [60.5, 91.6, 3], [74.9, 94.5, 3], [99.4, 50.2, 1], [111.4, 51.1, 1], [309.1, 436.0, 6], [314.0, 436.5, 4], [559.7, 794.4, 6], [717.4, 1013.4, 12]], "BEB_cross_section_Å²": {"10 eV": 0.00784, "12 eV": 0.199, "15 eV": 0.911, "20 eV": 2.85, "30 eV": 8.3, "50 eV": 14.9, "70 eV": 17.7, "100 eV": 19.1, "200 eV": 17.6, "500 eV": 11.7, "1000 eV": 7.45}, "its_peak": {"eV": 113, "Å²": 19.2}, "BEB_rate_coefficient_for_Maxwellian_electrons_m³_per_s": {"kT = 2 eV": {"value": 1.5e-16, "with_the_methods'_highest_and_lowest_ionisation_energies": [1.4e-16, 1.7e-16]}, "kT = 3 eV": {"value": 1.4e-15, "with_the_methods'_highest_and_lowest_ionisation_energies": [1.4e-15, 1.6e-15]}, "kT = 5 eV": {"value": 1.2e-14, "with_the_methods'_highest_and_lowest_ionisation_energies": [1.2e-14, 1.2e-14]}, "kT = 10 eV": {"value": 8.2e-14, "with_the_methods'_highest_and_lowest_ionisation_energies": [8.2e-14, 8.4e-14]}}, "on_G₀W₀'s_levels": {"G₀W₀_levels_[binding_eV,kinetic_eV,electrons,make-up]": [[10.0, 86.1, 1, "61% O 2p, 21% C 2p"], [10.0, 119.0, 1, "55% O 2p, 34% Mn 3d"], [10.3, 44.7, 1, "56% C 2p, 40% O 2p"], [10.7, 55.0, 1, "58% O 2p, 34% C 2p"], [10.7, 114.9, 1, "42% Mn 3d, 40% O 2p"], [11.0, 58.4, 1, "91% O 2p"], [11.3, 62.3, 1, "90% O 2p"], [11.6, 69.7, 1, "62% O 2p"], [12.0, 92.2, 1, "56% O 2p, 22% Mn 3d"], [12.7, 65.4, 1, "65% O 2p"], [12.8, 100.3, 1, "42% O 2p, 31% Mn 3d"], [12.8, 159.3, 2, "86% Mn 3d"], [13.3, 136.4, 1, "75% Mn 3d"], [13.5, 105.0, 1, "42% Mn 3d, 34% O 2p"], [14.4, 64.2, 1, "58% O 2p, 22% F 2p"], [14.7, 74.3, 1, "48% O 2p, 26% F 2p"], [15.2, 73.8, 3, "51% F 2p, 21% C 2p"], [15.5, 84.4, 4, "73% F 2p"], [15.7, 96.1, 3, "99% F 2p"], [15.8, 57.5, 1, "70% O 2p"], [16.3, 68.0, 2, "52% F 2p, 24% C 2p"], [16.3, 69.1, 1, "54% O 2p"], [16.3, 86.9, 6, "86% F 2p"], [17.1, 72.2, 5, "66% F 2p"], [17.3, 74.2, 1, "77% F 2p"], [17.3, 83.0, 4, "92% F 2p"], [17.8, 63.4, 2, "44% O 2p, 29% C 2p"], [18.8, 57.1, 2, "40% O 2p"], [18.9, 63.1, 1, "36% C 2p, 36% F 2p"], [18.9, 64.2, 1, "35% F 2p, 33% C 2p"], [20.7, 76.1, 8, "71% F 2p"], [21.4, 60.8, 2, "43% F 2p, 38% C 2p"], [22.4, 71.6, 2, "47% F 2p, 23% C 2p"], [24.1, 70.6, 2, "35% F 2p, 22% C 2s"], [25.0, 64.7, 2, "30% C 2p, 26% C 2s"], [26.0, 51.0, 2, "48% C 2s, 31% C 2p"], [29.6, 74.3, 2, "76% O 2s"], [33.2, 71.8, 4, "57% O 2s"], [38.6, 105.4, 8, "82% F 2s"], [40.1, 89.4, 4, "68% F 2s, 21% C 2s", "DFT's"], [55.6, 91.7, 3, "100% Mn 3p", "DFT's"], [62.1, 93.9, 3, "100% Mn 3p", "DFT's"], [88.5, 50.1, 1, "99% Mn 3s", "DFT's"], [94.5, 50.9, 1, "99% Mn 3s", "DFT's"], [282.6, 435.4, 6, "99% C 1s", "DFT's"], [287.1, 435.9, 4, "100% C 1s", "DFT's"], [523.5, 793.8, 6, "100% O 1s", "DFT's"], [675.3, 1012.8, 12, "100% F 1s", "DFT's"]], "BEB_cross_section_Å²": {"10 eV": 0.000448, "12 eV": 0.351, "15 eV": 1.43, "20 eV": 4.69, "30 eV": 11.5, "50 eV": 19.0, "70 eV": 22.1, "100 eV": 23.3, "200 eV": 21.0, "500 eV": 13.8, "1000 eV": 8.74}, "its_peak": {"eV": 106, "Å²": 23.4}, "BEB_rate_coefficient_for_Maxwellian_electrons_m³_per_s": {"kT = 2 eV": 2.4e-16, "kT = 3 eV": 2.3e-15, "kT = 5 eV": 1.8e-14, "kT = 10 eV": 1.1e-13}, "agreement": "Its first level, at 9.98 eV, is 2% above ωB97M-V's vertical ionisation energy. Its peak is 22% above that on Hartree–Fock's levels, and its rate at kT = 3 eV is 59% above theirs."}, "in_ωB97M-V": {"dipole_moment_D": 1.31, "mean_polarisability_Å³": 15.5}, "atoms_in_ωB97X-D3(BJ)_Å": "Mn 0.000 0.000 0.000; O 0.557 -1.544 0.823; H 0.577 -2.441 0.484; F -0.694 5.357 0.098; C -0.358 4.277 0.821; F 0.891 4.450 1.271; F -1.183 4.212 1.877; C -0.451 2.964 0.005; O -0.068 1.951 0.642; C -0.941 3.018 -1.309; C -1.064 1.862 -2.089; C -1.633 1.984 -3.523; F -2.759 1.262 -3.625; F -0.746 1.509 -4.409; F -1.920 3.250 -3.859; O -0.767 0.680 -1.770; H -1.237 3.976 -1.728", "notes_on_the_results": {"doubts": ["In the reference determinant of B2GP-PLYP-D3(BJ), Mn(OH)(hfac)⁺ at the neutral's structure is a mixture of spins (⟨S²⟩ is 6.89, against 6.00 for a pure quintet), which makes B2GP-PLYP-D3(BJ) less sure.", "In B2GP-PLYP-D3(BJ), Mn(OH)(hfac)⁺ at the neutral's structure slid away from the electronic state that it started in."]}, "run_times": ["ωB97X-D3(BJ) relaxations of a neutral species, with its vibrations, and its single points in four functionals and with spin–orbit coupling, and its ions at that structure, its Hartree–Fock orbitals and its dipole in small fields, in PySCF (17 atoms): 3,790 s on 16 vCPUs (AMD EPYC).", "ωB97X-D3(BJ) single points of a neutral and its cation, with the neutral's Hartree–Fock orbitals and G0W0 levels, in PySCF (17 atoms): 1,311 s on 16 vCPUs (AMD EPYC)."]}